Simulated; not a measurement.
{"formula": "MgRh3B", "space_group": "P6_3/mmc", "property": "optical response and colour of a metal", "method": {"name": "r²SCAN", "program": "dft", "known_error": "In our tests on 21 metals, its reflectance near 633 nm missed the measured one by 4 percentage points in the median, but by 19 to 28 in copper, TiN and AuAl₂, and in an earlier test by 38 in VN."}, "notes": ["The spectrum is that of independent particles, without local fields or spin–orbit coupling. The free electrons' damping isn't calculated, but taken as 0.1 eV. The transitions between bands are smeared by 0.1 eV, and their lifetimes, which would smooth peaks and dips, are left out.", "A reflectance is a flat surface's at normal incidence, and the colour is that of its mirror reflection in daylight. They and ε are means over polarisations. The film is free-standing and has that mean ε, and the sunlight is AM1.5G. The sphere is far smaller than the wavelength, and a value for a range is a mean over photon energy. The dip is the lowest clear local minimum from 390 to 750 nm, and its place is only rough.", "The lowest plasmon is taken as the first energy at which ε₁ rises through zero with an ε₂ under 2, or under 5 if that zero is sharp. The strongest peak of energy loss can lie far higher. Over 8 eV ε₁ often grazes zero, so the plasmon can be many eV wide, and another zero could have counted. Its energy hasn't been tested against measurement."], "values": {"unscreened_plasma_energy_of_free_electrons_eV": 4.36, "least_unscreened_plasma_energy_over_polarisations_eV": 4.08, "polarisation_of_plasmon_and_onset": "along c", "lowest_plasmon_eV": 15.25, "interband_onset_eV": null, "reflectance_percent": {"450 nm": 60, "550 nm": 63, "633 nm": 63, "650 nm": 62}, "permittivity_at_633_nm": {"ε1": -2.3, "ε2": 32}, "dip_in_reflectance": {"wavelength_nm": 740, "reflectance_percent": 56}, "interband_ε2": {"0.5 eV": 69, "0.75 eV": 53, "1 eV": 39, "1.25 eV": 33, "1.5 eV": 22, "2 eV": 31, "3 eV": 11, "5 eV": 6.0}, "plasmonic_quality_−ε1/ε2_at_633_nm": 0.07, "colour_CIELAB": {"L*": 83, "a*": 0, "b*": 2, "C*": 2}, "sunlight_absorbed_by_an_opaque_piece_percent": 36, "daylight_through_a_10_nm_film_percent": 18, "width_of_hyperbolic_range_eV": 0.0, "absorption_of_a_small_sphere_in_water_um2_per_um3": {"400 to 700 nm": 15, "700 to 1350 nm": 4.8}, "mean_interband_ε2_from_800_to_2500_nm": 41}, "structure": {"cell": {"a": 5.627, "c": 4.826}, "sites": [["Mg", "2c", "1/3", "2/3", 0.25], ["Rh", "6h", 0.8276, 0.6552, 0.25], ["B", "2a", 0, 0, 0]], "relaxed_in": "r²SCAN", "starting_structure": "a calculated one from the Alexandria database"}, "ground_state": {"method": "r²SCAN", "program": "dft", "energy_above_hull_meV_per_atom": 66, "magnetic_order": "none"}, "notes_on_the_results": {"notes": ["The free electrons' plasma energy is 4.36 eV (4.1 across c and 4.9 along c). The plasmon is given for light polarised along c, where the crystal conducts best. That polarisation's ε₁ first rises through zero at 4.32 eV, but with an ε₂ of 5.3 that is too damped to count as a plasmon. The lowest zero that is sharp, or has little loss, is the plasmon at 15.25 eV.", "Up to 8 eV, the mean ε₂ of the transitions between bands has local peaks of 32 at 2.0 eV and 6.3 at 5.1 eV. For light polarised along c, the ε₂ of the transitions between bands is already over 1 at 0.3 eV, the lowest energy that is looked at, so no onset is given. A clear window, in which it stays under 1 just above the plasmon, is looked for only where the plasmon lies under 5 eV.", "At 633 nm, depending on the polarisation, it reflects 65% across c and 58% along c, a contrast of 7 points.", "Between 0.5 and 5 eV, a small sphere of it in water absorbs with its most prominent peak at 4.04 eV, where its cross-section for each volume is 74 μm² per μm³ and ε is −2.3 + 5.3i for the polarisation that absorbs most. The sphere's plasmon needs ε₁ near −3.5 and a small ε₂.", "From 5.11 eV to 5.65 eV, ε₁ is negative for one polarisation and positive for another, and that is the widest of several such stretches. But to count as hyperbolic it has to be larger in size than ε₂ in both, and no such range is 0.05 eV wide. Within that stretch it comes nearest at 5.17 eV, where ε is 0.49 + 5.6i across c and −0.77 + 7.5i along c."]}, "run_times": {"this_property": ["r²SCAN single point with independent-particle optics (10 atoms, 576 k-points, 138 bands, k·p interpolation between the k-points): 82 s on 4 vCPUs (Intel Xeon)."]}}